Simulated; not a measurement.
{"formula": "IrPTe", "space_group": "Pbca", "property": "point defect", "of": {"defect": "S on P's site"}, "method": {"name": "r²SCAN supercell at one k-point, searched from several starting structures in PBEsol, corrected for its size, and set against HSE06's band edges", "program": "VASP 6.6.1, with our DFT code for the band edges and the permittivity, and pydefect 0.10.1 for the correction"}, "notes": ["Charges from +1 to −1 were calculated, in a supercell of 96 atoms whose images lie 12.2 Å apart. There, at one mean-value k-point, away from Γ, VASP relaxed eleven defect structures with PBEsol, and then, with r²SCAN, the best at each charge that the defect held. A relaxation stops, often at its first step in the second functional, once it is predicted to gain under 4 meV more in the first or 8 meV in the second, and that gain is counted. One that runs out of steps may have up to 50 meV left. The size correction (after Kumagai and Oba) uses a static permittivity of 20 to 24 by axis.", "Only the nearest neighbours are listed, so longer bonds may be left out.", "The remaining notes are on the crystal's structure and ground state.", "A real form can lie above another if it is made at high pressure or temperature. DFT can also misrank two forms, as r²SCAN puts rutile above anatase, and hcp Co above bcc."], "caution": "Some of these results are doubtful; see the notes after them.", "structure": {"cell": {"a": 6.069, "b": 6.089, "c": 12.305}, "sites": [["Ir", "8c", 0.0209, 0.174, 0.1418], ["P", "8c", 0.123, 0.5455, 0.1898], ["Te", "8c", 0.1197, 0.2112, 0.9271]], "relaxed_in": "r²SCAN", "starting_structure": "a calculated one from the Materials Project"}, "values": {"host_band_gap_eV": 1.53, "stable_charges": [1, 0], "transition_levels": [{"charges": "+1/0", "above_valence_band_eV": 1.28, "below_conduction_band_eV": 0.25}], "formation_energy_with_fermi_level_at_valence_band_top_eV": {"+1": 0.07, "0": 1.35, "-1": 2.93}, "formation_energy_with_fermi_level_in_mid_gap_eV": 0.84, "growth_for_these_energies": {"favours_the_defect": "most", "chemical_potentials_from_elements_at_0_K_eV": {"S": -1.06, "P": -0.89}, "in_equilibrium_with": ["the phases into which the crystal would decompose, in its place", "solid IrP₂ from the Materials Project", "solid IrPS (structure by analogy)"]}, "unpaired_electrons": {"+1": 0, "0": 1}, "capture_of_a_carrier": {"charge_before": 0, "captures": "hole", "zero_phonon_line_eV": 1.28, "relaxation_energy_eV": 0.18, "mean_phonon_energy_meV": 30, "huang_rhys_factor": 6.2, "classical_barrier_to_nonradiative_capture_eV": 1.61, "emission_peak_if_radiative_eV": 1.09, "emission_width_at_300_K_eV": 0.24}}, "ground_state": {"method": "r²SCAN", "program": "our DFT code", "energy_above_hull_meV_per_atom": 36, "magnetic_order": "none"}, "notes_on_the_results": {"notes": ["Aligned by the mean electrostatic potential, HSE06's valence-band top lies 0.38 eV below r²SCAN's, and its conduction-band bottom 0.10 eV above r²SCAN's, whose gap is 1.05 eV with the supercell's settings. These values leave out spin–orbit coupling, which hardly changes the ground state's gap. Unless it is said below, a deep level stays put while those edges move, so its depth changes by that edge's shift.", "No negative state was found to be stable in the gap (though the crossing (0/−1) lies only 0.06 eV inside the conduction band).", "At a charge of +1, it has 3 Ir at 2.40 to 2.48 Å and 1 Te at 2.54 Å, where P had 3 Ir at 2.37 to 2.42 Å and 1 Te at 2.54 Å. At a charge of 0, with one unpaired electron and 52% of the atoms' spin on one Te and one S, it has 3 Ir at 2.40 to 2.45 Å and 1 Te at 2.72 Å, where P had 3 Ir at 2.37 to 2.42 Å and 1 Te at 2.54 Å.", "These energies put the crystal 36 meV per atom above its competing phases of other formulas, so it is taken as level with them, which narrows the chemical potentials' range or fixes them.", "At a charge of 0 the defect can capture a hole from the valence-band top, which frees 1.28 eV. The atoms then move, by 1.9 amu^½ Å in mass-weighted distance, and give 0.18 eV to phonons, so the emission peaks at 1.09 eV. By the forces that set off that motion, the phonons' mean energy is 30 meV, and so the Huang–Rhys factor is 6.2. That makes the band 0.17 eV wide at half its height in the cold, and 0.24 eV at 300 K. The two states' parabolas cross 1.6 eV up, which is the classical barrier to capture without light. Any error in HSE06's gap passes into these energies. Stiff modes rule the phonons' mean energy, so the Huang–Rhys factor is a lower bound. In our tests in GaN, this method's emission peaks were 0.15 to 0.9 eV too low.", "At a charge of −1 the extra electrons spread widely from each of the search's usual starting structures that settled in PBEsol, whose conduction band lies too low. So four distorted starting structures were relaxed again at a k-point where that band lies 0.33 eV higher. The lowest structure that kept those electrons localised was relaxed in r²SCAN at the usual k-point, and kept them there too.", "The remaining notes are on the crystal's structure and ground state.", "Another structure of this formula, one built by analogy with a form of IrAsTe, in space group P2_13, lies 28 meV per atom below the crystal.", "Without spin–orbit coupling, a narrow gap in r²SCAN of a compound of Sb, Te, Hg or Tl can be too wide as well as too narrow."], "on_the_method": {"known_error": "Twenty donors' levels were 0.15 eV from measured ones on average, but the seven deeper than 0.1 eV were 0.4 off and the worst 1.4; formation energies were 0.5 eV off for Schottky and Frenkel pairs, nearly all in halides, and a like calculation of neutral oxygen vacancies was 0.8 eV off."}}, "run_times": {"this_property": ["Our DFT code, r²SCAN single point (24 atoms, 24 k-points): 15 s on 4 vCPUs (AMD EPYC).", "Our DFT code, HSE06 single point with band energies (24 atoms, 75 k-points, bands at 4 k-points): 6.2 min on 32 vCPUs (AMD EPYC).", "Our DFT code, r²SCAN single point with band energies (24 atoms, 75 k-points, bands at 4 k-points): 10 s on 16 vCPUs (AMD EPYC).", "Our DFT code, r²SCAN DFPT Γ-point phonons, permittivity and Born charges with their ground state (24 atoms, 48 k-points, further k-points of its own for the field's response): 3.3 min on 16 vCPUs (AMD EPYC).", "pydefect, finite-size charge corrections, 13 runs: 2 to 3 s each on 4 vCPUs, summing to 29 s.", "Its runs, timed or not, include those on the perfect crystal, and any on an element, but not those behind its hull of competing phases."]}}